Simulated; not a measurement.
{"step": "Mo(PhEt)2* → Mo(cyclo[C(CHCH3)CHCHCHCHCH])(PhEt)* + H*", "covered_by": "NH*, 15 in the cell, or 9.0 a nm²", "abbreviations": {"PhEt": "ethylbenzene, C8H10"}, "face": "Mo(321)", "about": "Part of a network of reactions for the thermal atomic layer deposition of Mo on itself. The slab was cut from the crystal at rev-vdW-DF2's lattice (a = 3.149 Å), and is 8.2 Å thick, with its lowest 45% of atoms held. It has narrow (110) terraces, between close-packed steps. In rev-vdW-DF2's tests of this slab with Cl, CO and an adatom, a finer k-mesh than the energies' moved an energy of adsorption by up to 0.02 eV (0.9%), a wider cell (where the site was the same) by 0.010 eV (0.5%), and more held layers by 0.007 eV (0.4%), where the percentages are of those energies' mean size.", "method": "Plane-wave PAW DFT in our DFT code. rev-vdW-DF2 made the structures and vibrations, from starts that learned potentials proposed, and r²SCAN+rVV10, optB88-vdW and RPBE are single points on those structures. optB88-vdW is close kin to rev-vdW-DF2, so their agreement shows little. RPBE has no dispersion, so it binds large fragments too weakly, to the slab and to each other. A star marks what is adsorbed. Energies are electronic, with no zero-point energy unless they say so. PET-MAD ran with D3 dispersion. The slab is Mo99, with its lowest 45 atoms held, in a cell of 1.67 nm² by 27.5 Å, with a dipole correction. Its k-mesh is 2×2 shifted for structures and 2×2 shifted for energies, which are extrapolated from a Gaussian smearing of 0.2 eV. Each energy had a search for lower electronic states. rev-vdW-DF2's also tested for a magnet, and the other methods have spin only where it found one. In a bond or a structure the slab's atoms are marked (s) and the layer's (l), and z is from the slab's highest atom under the layer alone. Atoms count as bonded within 1.22 times the sum of their covalent radii plus 0.1 Å, and hollows of different stacking aren't told apart. Wavenumbers are with the slab held still, so by the reduced mass the stretch of a bond to one of its atoms is too low, by up to about half where that atom is much the lighter. The layer is held still too, so the stretch of a heavy atom's bond to one of its light atoms can be several times too low. The layer's copies are spectators, and whatever the equation names is added to them. Every structure has that same count, which stay whole on the slab but are arranged anew, and its energy is taken against the layer alone, as its own search arranged it, which needn't be the lowest way. What is added can squeeze the spectators into the rest of a small cell, which can cost more than on a wide face at this coverage. Only a metal atom that is added, bare or in a complex, may bond to spectators, and not if one of its ligands is their like. Any other bond to one counts as another species, and so as another step. Whether such a layer would form, or last at a process's temperature, isn't tested here. Each reactant and product is at its lowest found, in a cell of its own with the whole layer. But Mo(PhEt)2* was sought by landing the free molecule, so a lower form may lie behind a barrier. A path may pass through such a form, and the values still count from the given one.", "the_layer_alone_in_rev-vdW-DF2": {"copies_by_their_bonds": {"N to 3 Mo": 15}}, "search": "The learned potential PET-MAD began 18 scans and 40 guesses with the bonds half made, tried tops in 112 further arrangements of the spectators, and refined the lowest. DFT tried 3 of its lowest paths, and a lower one may exist. Moves between sites, of the spectators too, are taken to be faster than the step.", "known_errors": ["Against 15 barriers of small molecules on Ru, Rh, Ir and NiAl, derived from measurements (three are those of functionals that match molecular beams, one of them RPBE), the mean absolute error was 0.41 eV (46% of the mean size) in rev-vdW-DF2, 0.50 (55%) in r²SCAN+rVV10, 0.35 (39%) in optB88-vdW and 0.16 (18%) in RPBE. On average rev-vdW-DF2 put the 7 from the gas 0.56 eV (77%) too low, the 5 splittings on the surface 0.29 eV (31%) too low and the 3 recombinations 0.28 eV (22%) too high. In rev-vdW-DF2, 29 differences between them of over 0.2 eV (0.87 on average) were 58% off, and 86% had the right sign. So rev-vdW-DF2 missed our pass mark (0.2 eV and 25%, with differences under 50% off and 85% right in sign). RPBE met it. Trends between faces are barely tested. No measured case had a halogen, a precursor or a large ligand, or was on Mo or a silicide.", "In all 26 whole reactions that were checked against tabulated enthalpies (of metal halides, carbonyls and RuO₄), all four methods put the way from the gaseous precursor to the film too far uphill, by a mean 1.6 to 1.9 eV a molecule (47% to 57% of the mean size). Their spread doesn't show this error, and how it's shared among the steps is unknown.", "That check is of clean faces. Among spectators only two values were checked, water's binding among O on Ru and CO's barrier to burning among O on Rh (with 0.44 of a layer, against the measured 0.5), and the mean absolute error was 0.18 eV (20% of the mean size) in rev-vdW-DF2, 0.33 (37%) in r²SCAN+rVV10, 0.18 (21%) in optB88-vdW and 0.27 (30%) in RPBE. These are too few for a pass.", "A lower arrangement may exist. A fragment that is no step's reactant has seldom had such a start.", "Of 161 random states and tops on covered faces, a search twice as long from another seed found one lower by over 0.1 eV for 29 (18%), by 1.12 eV at most, and only a higher one for 25. It found one for 1 of the 2 that had none.", "In 14 random cases with no spin in the narrower cells, VASP's r²SCAN+rVV10 gave the saddles' heights over their two ends within 0.008 eV of this program's on average (1.0% of their mean size), and 0.04 eV at worst."], "outcome": "The top is a saddle that was converged on DFT's forces, with a negative curvature along its mode. DFT relaxations from its two sides gave the structures before and after it. Those could stop at 0.05 eV/Å, so either may be a shelf and no true minimum.", "top_above_the_reactants_eV": {"covered": {"rev-vdW-DF2": 1.39, "r²SCAN+rVV10": 1.08, "optB88-vdW": 1.73, "RPBE": 4.12, "range": "3.04 eV, 146% of their mean size (0.65 eV without RPBE)"}, "clean": {"rev-vdW-DF2": 0.42, "r²SCAN+rVV10": 0.43, "optB88-vdW": 0.51, "RPBE": 0.77}}, "top_above_the_free_molecule_eV": {"covered": {"rev-vdW-DF2": 0.7, "r²SCAN+rVV10": 0.22, "optB88-vdW": 0.83, "RPBE": 4.5, "range": "4.28 eV, 274% of their mean size (0.61 eV without RPBE)", "signs": "agree"}, "clean": {"rev-vdW-DF2": -5.33, "r²SCAN+rVV10": -5.95, "optB88-vdW": -5.02, "RPBE": -2.12}}, "rise_of_the_top_from_the_clean_face_eV": {"rev-vdW-DF2": 6.03, "r²SCAN+rVV10": 6.17, "optB88-vdW": 5.85, "RPBE": 6.62, "range": "0.77 eV, 12% of their mean size (0.32 eV without RPBE)", "signs": "agree"}, "entrance": "PET-MAD pressed the molecule through the layer onto the slab and lifted it off in several ways, and DFT relaxed only the highest point of the lowest one or two, with the height of its centre held and springs that keep its bonds from stretching far, which can raise it. A point whose layer then moved by over 0.8 Å is passed over, so the easiest way in may be lower. It lay 3.5 Å from the slab, and at -0.25 eV against the free molecule in rev-vdW-DF2. So no clear barrier over the gas was seen, but the potential may hide one further in.", "rates": {"about": "By transition-state theory, at kT/h over the highest in free energy of the top and the two sides, with no tunnelling, diffusion or count of equivalent paths. Where two fragments meet, a constant is per site, and is to be multiplied by both coverages. The adsorbate's atoms vibrate harmonically on a rigid slab, with imaginary modes and those under 50 cm⁻¹ raised to that, which understates the entropy of what is loosely bound. They leave out the layer's own vibrations and the entropy of its arrangements. The products apart have no energy here, so no rise to them is counted.", "°C": [200, 300, 400], "forward": {"rev-vdW-DF2_zero_point_change_to_the_top_eV": -0.27, "rev-vdW-DF2_prefactor_over_the_top_at_300_°C_per_s": "8.3e+10", "log10_rate_constant_per_s": {"rev-vdW-DF2": [-1.1, 1.0, 2.6], "r²SCAN+rVV10": [2.2, 3.8, 4.9], "optB88-vdW": [-4.7, -1.9, 0.1], "RPBE": [-30.2, -22.9, -17.8], "range": [32.4, 26.7, 22.7], "range_without_RPBE": [6.9, 5.7, 4.8]}}, "from_the_gas": {"about": "Of an ideal gas that is trapped at every collision, and then either leaves or takes this step, on 15 sites a nm². It assumes a free way to where the path begins, which may be a ready hole in the layer, so the real chance may be orders of magnitude lower.", "collisions_per_site_and_s_at_10_Pa": [4600.0, 4200.0, 3900.0], "log10_chance_per_collision_if_the_way_in_is_free": {"rev-vdW-DF2": [-12.3, -11.2, -10.4], "r²SCAN+rVV10": [-7.2, -7.0, -6.8], "optB88-vdW": [-13.7, -12.4, -11.4], "RPBE": [-52.8, -44.6, -38.9], "range": [45.6, 37.6, 32.1], "range_without_RPBE": [6.5, 5.4, 4.6]}}}, "in_rev-vdW-DF2": {"apart": {"Mo(PhEt)2*": "it lies clear of the slab"}, "along_the_path": {"before": {"eV_against_the_top_on_the_structures_mesh": -0.59, "parting_C24–H25_Å": 1.1, "bonded": "Mo to 6 Mo; C to 1 Mo (×5); C to 2 Mo; H to 1 Mo"}, "top": {"eV_against_the_top_on_the_structures_mesh": 0.0, "parting_C24–H25_Å": 1.48, "bonded": "Mo to 6 Mo; C to 1 Mo (×7); H to 2 Mo; H to 1 Mo"}, "after": {"eV_against_the_top_on_the_structures_mesh": -0.35, "parting_C24–H25_Å": 2.11, "bonded": "Mo to 6 Mo; C to 1 Mo (×5); C to 2 Mo (×2); H to 2 Mo; H to 1 Mo"}}, "at_the_top": {"bonds_to_the_slab_Å": {"Mo1–Mo(s)": [2.71, 2.8, 2.96, 3.03, 3.05, 3.41], "C10–Mo(s)": [2.51], "C12–Mo(s)": [2.26], "C14–Mo(s)": [2.29], "C16–Mo(s)": [2.31], "C18–Mo(s)": [2.26], "C24–Mo(s)": [2.46], "H25–Mo(s)": [1.82, 2.11], "C30–Mo(s)": [2.48], "H31–Mo(s)": [2.11]}, "own_bonds_Å": {"C2–C6": 1.53, "C6–C9": 1.51, "C9–C10": 1.39, "C10–C12": 1.44, "C12–C14": 1.43, "Mo1–C16": 2.53, "C14–C16": 1.48, "Mo1–H17": 2.04, "C9–C18": 1.43, "C16–C18": 1.47, "C20–C24": 1.53, "Mo1–C27": 2.37, "C24–C27": 1.48, "Mo1–C28": 2.33, "C27–C28": 1.42, "Mo1–C30": 2.28, "C28–C30": 1.42, "Mo1–C32": 2.4, "C30–C32": 1.44, "Mo1–C34": 2.48, "C32–C34": 1.4, "Mo1–C36": 2.43, "C27–C36": 1.42, "C34–C36": 1.42}, "bader_charge_e": -1.19, "bader_charges_e": {"Mo1": 0.51, "C2": 0.04, "C6": 0.05, "C9": -0.03, "C10": -0.12, "C12": -0.2, "C14": -0.16, "C16": -0.29, "C18": -0.18, "C20": 0.03, "C24": -0.11, "C27": -0.1, "C28": -0.15, "C30": -0.27, "C32": -0.11, "C34": -0.1, "C36": -0.12}, "work_function_eV": {"the_layer_alone": 3.01, "with_it": 3.03}, "wavenumbers_cm-1": "836i 46 86 92 101 106 120 126 137 152 159 165 167 184 205 212 231 257 271 290 297 299 325 345 361 405 420 460 468 492 513 543 561 582 597 623 690 718 730 755 776 782 786 802 817 826 842 855 888 911 925 950 955 958 968 974 998 1008 1033 1036 1042 1047 1061 1087 1094 1136 1147 1171 1202 1232 1238 1246 1262 1295 1301 1340 1350 1359 1362 1379 1394 1410 1419 1425 1434 1435 1445 1450 1476 1486 1487 1665 2445 2624 2880 2917 2921 2938 2945 2967 2978 3009 3010 3016 3057 3064 3071 3079 3105 3110 3189", "to_the_nearest_spectators_Å": ["H11–H(l) 2.03", "H29–N(l) 2.09", "H23–H(l) 2.24"], "structure_Å": "Mo1 0.00 0.00 0.96; C2 5.28 -2.73 4.47; H3 4.76 -2.13 5.23; H4 6.26 -2.27 4.28; H5 5.46 -3.73 4.88; C6 4.45 -2.83 3.18; H7 5.01 -3.44 2.44; H8 3.52 -3.37 3.40; C9 4.11 -1.49 2.56; C10 5.12 -0.58 2.32; H11 6.15 -0.85 2.57; C12 4.86 0.77 1.91; H13 5.60 1.55 2.14; C14 3.53 1.11 1.51; H15 3.27 2.15 1.32; C16 2.43 0.13 1.67; H17 1.55 0.71 2.08; C18 2.74 -1.16 2.31; H19 2.00 -1.67 2.93; C20 -1.57 -3.70 3.55; H21 -1.29 -3.45 4.58; H22 -1.44 -4.78 3.41; H23 -2.64 -3.47 3.40; C24 -0.70 -2.91 2.57; H25 -1.47 -3.43 1.42; H26 0.36 -3.15 2.75; C27 -0.93 -1.45 2.59; C28 -1.98 -0.91 1.79; H29 -2.63 -1.58 1.25; C30 -2.13 0.49 1.62; H31 -3.09 0.89 1.14; C32 -1.32 1.40 2.38; H33 -1.48 2.48 2.28; C34 -0.37 0.87 3.25; H35 0.27 1.55 3.83; C36 -0.14 -0.53 3.32; H37 0.65 -0.90 3.98; Mo(s) -0.27 -0.69 -1.65; Mo(s) 2.05 0.67 -1.68; Mo(s) -2.28 1.00 -0.80; Mo(s) -0.03 2.35 -0.84; Mo(s) 2.16 -1.60 0.17; Mo(s) -0.29 -2.91 0.14; Mo(s) 4.48 -0.24 -0.08; Mo(s) -2.72 -4.28 -0.05; H(l) 7.86 -0.96 1.50; N(l) -3.89 -2.34 -0.24; H(l) -3.91 -4.99 2.36"}}, "notes": ["Mo(PhEt)2* is bound differently on the clean face (Mo to 6 Mo; C to 1 Mo (×4); C to 2 Mo (×5); H to 1 Mo), so the two faces' values are of unlike states.", "In RPBE the reactant lies above the free molecule at this structure, so barriers and rates from that state mean little there."], "doubts": ["Some of these results are doubtful; see the notes after them."], "notes_on_the_results": {"doubts": ["Mo(PhEt)2* on the clean face has a ring that lies on the slab, and holds its Mo by only one carbon, so it's well on the way to splitting."]}, "run_times": ["a search for a fragment's layers with the learned potential PET-MAD (171 atoms): 4,834 s on 16 vCPUs (Intel Xeon).", "anneals by molecular dynamics, and relaxations with a learned potential, and not DFT (129 atoms): 99 s on one shared H100.", "relaxations with a learned potential, and not DFT (129 atoms): 1 s on one shared H100.", "rev-vdW-DF2 relaxation of a slab in our DFT code, 5 runs (129 atoms): 117 to 458 s each on 16 vCPUs (AMD EPYC, Intel Xeon).", "rev-vdW-DF2 single point on a slab in our DFT code, with a search for lower electronic states, 4 runs (129 to 166 atoms): 88 to 744 s each on 16 vCPUs (AMD EPYC, Intel Xeon).", "a search for a fragment's poses with the learned potential PET-MAD (136 atoms): 2,212 s on 16 vCPUs (Intel Xeon).", "a search for a step's saddles with the learned potential PET-MAD, 2 runs (136 to 166 atoms): 1,703 to 4,675 s each on 16 vCPUs (AMD EPYC, Intel Xeon).", "a search for a fragment's poses among spectators with the learned potential PET-MAD (166 atoms): 2,923 s on 16 vCPUs (AMD EPYC).", "rev-vdW-DF2 search for a saddle and its ends in our DFT code, with the learned potential PET-MAD choosing the steps (166 atoms): 2,938 s on 16 vCPUs (AMD EPYC).", "r²SCAN+rVV10 single point on a slab in our DFT code, with a search for lower electronic states, 2 runs (129 to 166 atoms): 376 to 1,250 s each on 16 vCPUs (AMD EPYC, Intel Xeon).", "optB88-vdW single point on a slab in our DFT code, with a search for lower electronic states, 2 runs (129 to 166 atoms): 81 to 132 s each on 16 vCPUs (AMD EPYC).", "RPBE single point on a slab in our DFT code, with a search for lower electronic states, 2 runs (129 to 166 atoms): 55 to 149 s each on 16 vCPUs (AMD EPYC, Intel Xeon).", "rev-vdW-DF2 force constants of an adsorbate by finite differences in our DFT code, 7 runs (166 atoms): 1,292 to 5,261 s each on 16 vCPUs (AMD EPYC, Intel Xeon)."]}